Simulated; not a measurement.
{"formula": "CaMg(CO3)2", "space_group": "R-3", "property": "the elastic constants, and the bulk, shear and Young's moduli", "method": {"name": "small strains, starting from the crystal as relaxed in RPBE", "program": "our DFT code", "run_in": "RPBE", "as_run": ["Our DFT code strained the relaxed crystal, in RPBE."], "by_quantity": ["bulk modulus: RPBE, Hill's mean"], "in_general": "The cell is strained slightly along each independent direction, its atoms are relaxed, and the elastic constants are read from the stresses, in the ground state's own method and magnetic order. The moduli are Hill's means for a dense polycrystal at 0 K. They say how a perfect crystal gives at first, and nothing of when it yields or breaks. Our DFT code, VASP or ABINIT gives the forces and stresses, and our own scripts fit the constants to them. Outside our DFT code they also relax the atoms, and they correct VASP's stress for its cutoff."}, "notes": ["Our DFT code strained the relaxed crystal, in RPBE."], "values": {"bulk_modulus_in_GPa": 77, "shear_modulus_in_GPa": 40, "Young's_modulus_in_GPa": 102}, "structure": {"cell": {"a": 4.907, "c": 16.614}, "sites": [["Ca", "3a", 0, 0, 0], ["Mg", "3b", 0, 0, 0.5], ["C", "6c", 0, 0, 0.2427], ["O", "18f", 0.0325, 0.2797, 0.2438]], "relaxed_in": "RPBE", "starting_structure": "a measured one from the Crystallography Open Database"}, "notes_on_the_results": {"notes": ["Elastic constants in GPa (atoms relaxed under strains of about 1%, x along a and y in the plane of a and b): C₁₁ = 169, C₁₂ = 56.3, C₁₃ = 43.6, C₃₃ = 97.5, C₄₄ = 31.8, C₁₄ = 11.6, C₁₅ = −8.9.", "A polycrystal, by Hill's mean: bulk modulus 77.0 GPa, shear modulus 39.7 GPa, Young's modulus 102 GPa, Poisson's ratio 0.28."]}, "run_times": {"this_calculation": ["Our DFT code, RPBE relaxation in a fixed cell for the elastic constants, 4 runs (10 atoms, 196 k-points): from 11 s (5 steps) to 31 s (4 steps) on 16 vCPUs (Intel Xeon), summing to 69 s."]}}